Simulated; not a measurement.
{"material": "amorphous Hf₀.₉Si₀.₁O₂ on Ge", "family": "amorphous insulators on silicon, germanium and other cubic channels", "design": {"channel": "Ge", "host": "Hf", "guest": "Si", "share": 0.1, "nitrogen": 0}, "what": "band alignment of amorphous Hf₀.₉Si₀.₁O₂ and Ge(001), as the mean of 10 stacks", "method": "A stack is periodic, with two abrupt interfaces on Ge(001), and has no native oxide, interlayer, hydrogen or fixed charge. The insulator has just enough extra anions to take the electrons of the faces' cut bonds. The insulator was melted and quenched between the faces by the learned potential PET-MAD, with every mass set to 25 u, under restraints that keep the channel whole, its back bonds free of anions, the anions apart and the film unpolarised. Then r²SCAN relaxed it for up to about eight steps at one k-point, with the channel's inner planes held, and lined up the two sides by the potentials at their atoms. The insulator's edges are medians over 6 cells of the glass alone, which PET-MAD quenched and r²SCAN relaxed. They are from PBE0 with 1/ε∞ of exact exchange, in one snapshot of PET-MAD's zero-point and 300 K vibrations. The channel's edges are HSE06's at r²SCAN's lattice, with the valence edge raised as spin–orbit coupling raises r²SCAN's. The code is our DFT code, but for the channel's lattice and spin–orbit shift and the glass's ε∞, which are VASP's. The optical permittivity is from r²SCAN in VASP.", "check_against_measurements": {"summary": "This method failed its check, against internal photoemission from one group on 12 channels and photoemission from seven groups on silicon. Between channels, a change in the insulator's conduction edge over the channel's valence edge was 0.68 eV off (root mean square), where 0.5 was allowed and predicting no change gives 0.70. A change of insulator was 0.69 eV off for electrons, against 0.64, and 0.87 for holes, against 0.92. Without silica, both were about twice as far off as predicting no change. Against internal photoemission, the conduction edges of insulators other than silica lay 0.5 eV too low on silicon, on average, and 0.5 eV too high on germanium. Barriers for holes were 0.7 eV too high on average, and Al₂O₃'s and HfO₂'s on silicon 0.9 to 2.3 eV too high. Nine of the alloy channels weren't compared, SiGe among them. The channel's gap, which the barrier for electrons subtracts, is unchecked, as are the density, the permittivity and the bonds.", "properties": {}}, "caveats": ["The potential feels no long-range field, and it sets where the ions near the interface end up, and so the interface's dipole. Melting eight pairs again in r²SCAN moved their mean barriers by up to 0.7 eV, and the standard errors leave that out.", "A stack has a gap if r²SCAN gives it over 0.3 eV at its one k-point. The others are averaged in, and the mean is unsound if they are the majority.", "By our own rule, a cell is partly crystallised if its cations' strongest Bragg peak is over half a perfect crystal's. Glassy ones have 0.15 to 0.4 of it, and some lie between.", "The hybrid's gaps of these glasses can miss those of real films by about 2 eV either way. Silica's is 9.9 eV against a measured 8.9 (Afanas'ev and Stesmans, 2000)."], "against_photoemission": "This very pair wasn't compared. In the check's HfO₂ on Ge, the insulator's conduction edge over the channel's valence edge is 0.52 eV above one group's measured value, and the barrier for holes is within 0.1 eV of what follows from that group's gap of the insulator. This design may miss by another amount.", "percent_of_stacks_with_a_gap": 90.0, "channel_gap_ev": 0.618, "values": {"electron_barrier_ev": 2.826, "hole_barrier_ev": 3.035, "insulator_gap_ev": 6.48, "density_g_cm3": 8.129, "optical_permittivity": 3.819}, "standard_errors_of_sampling": {"electron_barrier_ev": 0.142, "hole_barrier_ev": 0.116, "insulator_gap_ev": 0.126, "density_g_cm3": 0.129, "optical_permittivity": 0.066}, "standard_deviation_between_stacks_ev": 0.31, "with_the_glass_edges_from": {"r2scan": {"electron_barrier_ev": 2.157, "hole_barrier_ev": 1.99}, "hse06": {"electron_barrier_ev": 2.562, "hole_barrier_ev": 2.687}, "dielectric_dependent_pbe0_at_rest": {"electron_barrier_ev": 2.94, "hole_barrier_ev": 3.162}}, "partly_crystallised_but_counted_with_the_rest": {"stacks": "0 of 10", "cells_of_the_glass": "0 of 6"}, "definitions": "The barrier for holes is the channel's valence edge less the insulator's, and that for electrons is the insulator's conduction edge less the channel's. By our own rule, the glass's valence edge passes over one filled level for every 20 anions, which in oxides usually puts it 0.2 to 0.7 eV under the highest, and with nitrogen can put it further. Its conduction edge passes over up to as many empty levels that are spread over fewer than ten atoms.", "run_times": ["r²SCAN and HSE06 on the channel's crystal in our DFT code (8 atoms): 44 s on 16 vCPUs (Intel Xeon).", "melt, quench and vibrations of the glass with PET-MAD, 6 runs (99 atoms): 1,576 to 2,757 s each on 4 vCPUs (AMD EPYC).", "r²SCAN relaxation of the glass in our DFT code, 6 runs (99 atoms): 158 to 299 s each on 16 vCPUs (AMD EPYC, Intel Xeon).", "levels of the glass in our DFT code, once with HSE06 and twice with dielectric-dependent PBE0, 6 runs (99 atoms): 419 to 753 s each on 16 vCPUs (AMD EPYC, Intel Xeon).", "melt and quench of the insulator on the channel with PET-MAD, 10 runs (227 atoms): 468 to 1,348 s each on 16 vCPUs (AMD EPYC, Intel Xeon).", "r²SCAN relaxation of the stack in our DFT code, 10 runs (227 atoms): 313 to 645 s each on 16 vCPUs (AMD EPYC, Intel Xeon)."]}